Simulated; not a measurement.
{"formula": "Rh5SnAs", "space_group": "P4/mmm", "property": "Bader charges", "method": {"name": "r²SCAN, with Bader's analysis of the density", "program": "our DFT code", "known_error": "In our tests on over 100 crystals, our DFT code's and VASP's mean charges of an element differed by 0.01 e in the median, and by about 0.3 e at most, in perchlorates, where our DFT code's match a calculation with all the electrons."}, "notes": ["Sites are numbered by element in the order of the structure's list, and are given only where an element's atoms differ by 0.05 e or more.", "A Bader charge is not an oxidation state: in a salt it's usually smaller, and in an alloy it also counts how the atoms share the space.", "Our own script averages the atoms' charges, and gives any maximum of the density on a bond between two like atoms of a non-metal or metalloid to those atoms.", "Electrons between the atoms, as in an electride, count as an atom's unless the density has a maximum there.", "The values leave out spin–orbit coupling."], "values": {"mean_charges_e": {"Rh": -0.21, "Sn": 0.92, "As": 0.13}, "charges_of_unlike_sites_e": {"Rh1": -0.27, "Rh2": -0.2}, "mean_basin_volumes_Å3": {"Rh": 15.9, "Sn": 14.3, "As": 13.1}}, "structure": {"cell": {"a": 4.02, "c": 6.619}, "sites": [["Rh", "1a", 0, 0, 0], ["Rh", "4i", 0, 0.5, 0.286], ["Sn", "1c", 0.5, 0.5, 0], ["As", "1b", 0, 0, 0.5]], "relaxed_in": "r²SCAN", "starting_structure": "a calculated one from the Open Quantum Materials Database"}, "ground_state": {"method": "r²SCAN", "program": "our DFT code", "energy_above_hull_meV_per_atom": 76, "magnetic_order": "none"}, "run_times": {"this_property": ["Our DFT code, r²SCAN single point with Bader charges (7 atoms, 810 k-points): 31 s on 4 vCPUs (Intel Xeon)."]}}